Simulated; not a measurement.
{"series": "The ions of TiMe₄₋ₙClₙ, in the gas", "what_changes": "the number of Me ligands that Cl replaces, n", "about": "These values are gathered from the members' own records, and the series may have further members that aren't given here. A pair of members is compared in the methods that have both. The methods disagree on it if two put it in opposite orders, each by more than any stated margin, and it's otherwise too close to tell if one is within that margin. Signs are counted likewise. A percentage is null where the mean size is within the margin. Agreement between methods doesn't show that they're right.", "quantities": [{"quantity": "the vertical ionisation energy, in eV", "methods_and_checks": ["Single points in PySCF, in a triple-zeta basis with diffuse functions (quadruple zeta for CCSD(T)), on ωB97X-D3(BJ) structures, with a shared spin–orbit shift and, unless the value is vertical, zero-point energy. A member may never have been made. The check that follows covers only the members that are marked as within it. On 24 measured vertical ionisation energies of transition metals' compounds (d⁰ and d¹⁰ halides and oxides, metallocenes and two carbonyls), ωB97M-V is off by a mean of 0.22 eV (2.3%), which passes the limit of 5% that was set beforehand, as do its trends."], "members": [{"member": "TiMe4", "note": "In B2GP-PLYP-D3(BJ), TiMe4⁺ at the neutral's structure slid away from the electronic state that it started in.", "ωB97M-V": 9.53, "PBE0-D3(BJ)": 9.2, "r²SCAN-D4": 9.01, "B2GP-PLYP-D3(BJ)": 9.46, "CCSD(T)": 9.53}, {"member": "TiMeCl3", "ωB97M-V": 10.9, "PBE0-D3(BJ)": 10.69, "r²SCAN-D4": 10.49, "B2GP-PLYP-D3(BJ)": 10.64, "CCSD(T)": 10.77}, {"member": "TiCl4", "note": "It's within the check.", "ωB97M-V": 11.83, "PBE0-D3(BJ)": 11.47, "r²SCAN-D4": 11.17, "B2GP-PLYP-D3(BJ)": 11.67, "CCSD(T)": 11.81}], "agreement": {"margin": 0.05, "all methods": {"on_each_member's_sign": {"agree": 3, "disagree": 0}, "on_each_pair's_order": {"agree": 3, "disagree": 0}}, "PBE0-D3(BJ) against ωB97M-V": {"on_each_member's_sign": {"agree": 3, "disagree": 0}, "on_each_pair's_order": {"agree": 3, "disagree": 0}, "mean_difference": -0.3, "mean_absolute_difference_as_percent_of_the_mean_size": 2.8, "mean_absolute_difference_in_changes_between_members_as_percent_of_their_mean_size": 6.5}, "r²SCAN-D4 against ωB97M-V": {"on_each_member's_sign": {"agree": 3, "disagree": 0}, "on_each_pair's_order": {"agree": 3, "disagree": 0}, "mean_difference": -0.53, "mean_absolute_difference_as_percent_of_the_mean_size": 4.9, "mean_absolute_difference_in_changes_between_members_as_percent_of_their_mean_size": 10.9}, "B2GP-PLYP-D3(BJ) against ωB97M-V": {"on_each_member's_sign": {"agree": 3, "disagree": 0}, "on_each_pair's_order": {"agree": 3, "disagree": 0}, "mean_difference": -0.163, "mean_absolute_difference_as_percent_of_the_mean_size": 1.5, "mean_absolute_difference_in_changes_between_members_as_percent_of_their_mean_size": 8.3}, "CCSD(T) against ωB97M-V": {"on_each_member's_sign": {"agree": 3, "disagree": 0}, "on_each_pair's_order": {"agree": 3, "disagree": 0}, "mean_difference": -0.05, "mean_absolute_difference_as_percent_of_the_mean_size": 0.5, "mean_absolute_difference_in_changes_between_members_as_percent_of_their_mean_size": 5.7}}}, {"quantity": "the adiabatic ionisation energy, in eV", "methods_and_checks": ["Single points in PySCF, in a triple-zeta basis with diffuse functions (quadruple zeta for CCSD(T)), on ωB97X-D3(BJ) structures, with a shared spin–orbit shift and, unless the value is vertical, zero-point energy. A member may never have been made. Each ion has the lowest form that any start reached. Other isomers weren't searched for, and may lie lower. The check that follows covers only the members that are marked as within it. On 23 measured adiabatic ionisation energies of transition metals' compounds (small oxides, carbonyls, Cp compounds and three monofluorides), ωB97M-V is off by a mean of 0.22 eV (2.9%), which passes the limit of 5% that was set beforehand, as do its trends."], "members": [{"member": "TiMe4", "note": "TiMe4⁺ has 2 new Ti–H contacts at a bonding distance (2.12, 2.19 Å) and 1 new C–C contact at a bonding distance (1.53 Å). So this value isn't comparable with an intact ion's.", "ωB97M-V": 7.04, "PBE0-D3(BJ)": 7.0, "r²SCAN-D4": 7.27, "B2GP-PLYP-D3(BJ)": 7.21, "CCSD(T)": 7.29}, {"member": "TiMeCl3", "ωB97M-V": 9.96, "PBE0-D3(BJ)": 9.79, "r²SCAN-D4": 9.64, "B2GP-PLYP-D3(BJ)": 9.74, "CCSD(T)": 9.88}, {"member": "TiCl4", "ωB97M-V": 11.32, "PBE0-D3(BJ)": 11.15, "r²SCAN-D4": 11.11, "B2GP-PLYP-D3(BJ)": 11.29, "CCSD(T)": 11.39}], "agreement": {"margin": 0.05, "all methods": {"on_each_member's_sign": {"agree": 3, "disagree": 0}, "on_each_pair's_order": {"agree": 3, "disagree": 0}}, "PBE0-D3(BJ) against ωB97M-V": {"on_each_member's_sign": {"agree": 3, "disagree": 0}, "on_each_pair's_order": {"agree": 3, "disagree": 0}, "mean_difference": -0.127, "mean_absolute_difference_as_percent_of_the_mean_size": 1.3, "mean_absolute_difference_in_changes_between_members_as_percent_of_their_mean_size": 3.0}, "r²SCAN-D4 against ωB97M-V": {"on_each_member's_sign": {"agree": 3, "disagree": 0}, "on_each_pair's_order": {"agree": 3, "disagree": 0}, "mean_difference": -0.1, "mean_absolute_difference_as_percent_of_the_mean_size": 2.7, "mean_absolute_difference_in_changes_between_members_as_percent_of_their_mean_size": 12.9}, "B2GP-PLYP-D3(BJ) against ωB97M-V": {"on_each_member's_sign": {"agree": 3, "disagree": 0}, "on_each_pair's_order": {"agree": 3, "disagree": 0}, "mean_difference": -0.0267, "mean_absolute_difference_as_percent_of_the_mean_size": 1.5, "mean_absolute_difference_in_changes_between_members_as_percent_of_their_mean_size": 9.1}, "CCSD(T) against ωB97M-V": {"on_each_member's_sign": {"agree": 3, "disagree": 0}, "on_each_pair's_order": {"agree": 3, "disagree": 0}, "mean_difference": 0.08, "mean_absolute_difference_as_percent_of_the_mean_size": 1.4, "mean_absolute_difference_in_changes_between_members_as_percent_of_their_mean_size": 7.7}}}, {"quantity": "the adiabatic electron affinity, in eV", "methods_and_checks": ["Single points in PySCF, in a triple-zeta basis with diffuse functions (quadruple zeta for CCSD(T)), on ωB97X-D3(BJ) structures, with a shared spin–orbit shift and, unless the value is vertical, zero-point energy. A member may never have been made. Each ion has the lowest form that any start reached. Other isomers weren't searched for, and may lie lower. The check that follows covers only the members that are marked as within it. On 36 measured adiabatic electron affinities of transition metals' compounds (mostly oxides and carbonyls, with only two halides), ωB97M-V is off by a mean of 0.20 eV (9.8%), which passes the limit of 12% that was set beforehand, as do its trends."], "members": [{"member": "TiMe4", "ωB97M-V": 0.82, "PBE0-D3(BJ)": 0.65, "r²SCAN-D4": 0.4, "B2GP-PLYP-D3(BJ)": 0.6, "CCSD(T)": 0.72}, {"member": "TiMeCl3", "ωB97M-V": 2.46, "PBE0-D3(BJ)": 2.25, "r²SCAN-D4": 1.91, "B2GP-PLYP-D3(BJ)": 2.12, "CCSD(T)": 2.17}, {"member": "TiCl4", "note": "ωB97M-V is 0.38 eV from CCSD(T) for this value, so the main value is unsure. CCSD(T) is unsure, since its triples move it by 0.69 eV for this value.", "ωB97M-V": 3.11, "PBE0-D3(BJ)": 2.84, "r²SCAN-D4": 2.45, "B2GP-PLYP-D3(BJ)": 2.64, "CCSD(T)": 2.73}], "agreement": {"margin": 0.05, "all methods": {"on_each_member's_sign": {"agree": 3, "disagree": 0}, "on_each_pair's_order": {"agree": 3, "disagree": 0}}, "PBE0-D3(BJ) against ωB97M-V": {"on_each_member's_sign": {"agree": 3, "disagree": 0}, "on_each_pair's_order": {"agree": 3, "disagree": 0}, "mean_difference": -0.217, "mean_absolute_difference_as_percent_of_the_mean_size": 10.2, "mean_absolute_difference_in_changes_between_members_as_percent_of_their_mean_size": 4.4}, "r²SCAN-D4 against ωB97M-V": {"on_each_member's_sign": {"agree": 3, "disagree": 0}, "on_each_pair's_order": {"agree": 3, "disagree": 0}, "mean_difference": -0.543, "mean_absolute_difference_as_percent_of_the_mean_size": 25.5, "mean_absolute_difference_in_changes_between_members_as_percent_of_their_mean_size": 10.5}, "B2GP-PLYP-D3(BJ) against ωB97M-V": {"on_each_member's_sign": {"agree": 3, "disagree": 0}, "on_each_pair's_order": {"agree": 3, "disagree": 0}, "mean_difference": -0.343, "mean_absolute_difference_as_percent_of_the_mean_size": 16.1, "mean_absolute_difference_in_changes_between_members_as_percent_of_their_mean_size": 10.9}, "CCSD(T) against ωB97M-V": {"on_each_member's_sign": {"agree": 3, "disagree": 0}, "on_each_pair's_order": {"agree": 3, "disagree": 0}, "mean_difference": -0.257, "mean_absolute_difference_as_percent_of_the_mean_size": 12.1, "mean_absolute_difference_in_changes_between_members_as_percent_of_their_mean_size": 12.2}}}, {"quantity": "the peak of the total cross section for ionisation by electrons, in Å²", "methods_and_checks": ["The binary-encounter-Bethe (BEB) model, on PySCF's Hartree–Fock orbitals with its threshold moved to DFT's ionisation energy, or on G₀W₀'s levels from ωB97X-D3(BJ). Both have core potentials beyond Ne. On 1 measured peak cross section of a transition metal's compound, BEB on Hartree–Fock's levels is off by 0.30 Å² (2.0%), but that is too few to judge."], "members": [{"member": "TiMe4", "BEB on Hartree–Fock's levels": 16.6, "BEB on G₀W₀'s levels": 18.0}, {"member": "TiMeCl3", "BEB on Hartree–Fock's levels": 14.7, "BEB on G₀W₀'s levels": 16.7}, {"member": "TiCl4", "BEB on Hartree–Fock's levels": 14.7, "BEB on G₀W₀'s levels": 16.5}], "agreement": {"BEB on G₀W₀'s levels against BEB on Hartree–Fock's levels": {"on_each_member's_sign": {"agree": 3, "disagree": 0}, "on_each_pair's_order": {"agree": 2, "disagree": 0, "too_close_to_tell": 1}, "mean_difference": 1.73, "mean_absolute_difference_as_percent_of_the_mean_size": 11.3, "mean_absolute_difference_in_changes_between_members_as_percent_of_their_mean_size": 31.6}}}, {"quantity": "the mean static electronic polarisability, in Å³", "methods_and_checks": ["ωB97M-V without its VV10 term, in PySCF, with all electrons in x2c-TZVPPall and diffuse functions. The polarisability is the electronic part alone, from the dipole in small static fields. The check that follows covers only the members that are marked as within it. On 16 measured polarisabilities (of hydrides, halides, three metallocenes and OsO4), ωB97M-V is off by a mean of 0.31 Å³ (3.6%), which passes the limit of 6% that was set beforehand, as do its trends."], "members": [{"member": "TiMe4", "ωB97M-V": 14.5}, {"member": "TiMeCl3", "ωB97M-V": 13.9}, {"member": "TiCl4", "ωB97M-V": 13.9}]}]}